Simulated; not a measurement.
{"formula": "WTe2", "space_group": "P6_3/mmc", "property": "Bader charges", "method": {"name": "r²SCAN+rVV10, with Bader's analysis of the density", "program": "our DFT code", "known_error": "In our tests on over 100 crystals, our DFT code's and VASP's mean charges of an element differed by 0.01 e in the median, and by about 0.3 e at most, in perchlorates, where our DFT code's match a calculation with all the electrons."}, "notes": ["A Bader charge is not an oxidation state: in a salt it's usually smaller, and in an alloy it also counts how the atoms share the space.", "Our own script averages the atoms' charges, and gives any maximum of the density on a bond between two like atoms of a non-metal or metalloid to those atoms.", "The values leave out spin–orbit coupling.", "The remaining notes are on the crystal's structure and ground state.", "A real form can lie above another if it is made at high pressure or temperature. DFT can also misrank two forms, as r²SCAN puts rutile above anatase, and hcp Co above bcc.", "Without spin–orbit coupling, a narrow gap in r²SCAN+rVV10 of a compound of Sb, Te, Hg or Tl can be too wide as well as too narrow.", "With spin–orbit coupling a gap in r²SCAN+rVV10 is usually too narrow, so it needn't be nearer the real one than the gap without."], "caution": "The crystal's structure or ground state is in some doubt; see the notes after the results.", "structure": {"cell": {"a": 3.539, "c": 14.211}, "sites": [["W", "2c", "1/3", "2/3", 0.25], ["Te", "4f", "1/3", "2/3", 0.6234]], "relaxed_in": "r²SCAN+rVV10", "starting_structure": "a calculated one from the Materials Project"}, "values": {"mean_charges_e": {"W": 0.73, "Te": -0.36}, "mean_basin_volumes_Å3": {"W": 16.8, "Te": 30.1}}, "ground_state": {"method": "r²SCAN+rVV10", "program": "our DFT code", "energy_above_hull_meV_per_atom": 30, "magnetic_order": "none"}, "notes_on_the_results": {"notes": ["The remaining notes are on the crystal's structure and ground state.", "The crystal lies 30 meV per atom above another structure of this formula, one from the Materials Project in space group Pmn2_1."]}, "run_times": {"this_property": ["Our DFT code, r²SCAN+rVV10 single point with Bader charges (6 atoms, 363 k-points): 13 s on 4 vCPUs (Intel Xeon)."]}}